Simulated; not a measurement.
{"formula": "MgGa2I8", "space_group": "C2/m", "property": "lattice thermal conductivity", "of": {"temperature_K": 600}, "method": {"name": "the phonons' Boltzmann equation with three-phonon, four-phonon and isotope scattering, and wave-like tunnelling between branches, on forces from r²SCAN+rVV10", "program": "The DFT code, phono3py 4.13 and FourPhonon 1.3, with our own scripts for the force constants", "known_error": "In our tests near 300 K, some in PBEsol, crystals that were too anharmonic for this method or had imaginary modes came out at 0.3 to 4 times the measured value."}, "notes": ["The crystal is taken as perfectly ordered, and any mixing of its elements on one kind of site, as in a solid solution, would usually lower the conductivity, and greatly if their masses differ widely.", "An element's sites are numbered in the order in which the structure lists them.", "Wavevectors q are in the reciprocal axes of the conventional cell.", "The values leave out spin–orbit coupling.", "The remaining notes are on the crystal's structure and ground state.", "The gap of a halide in r²SCAN+rVV10 is typically 25 to 35% too narrow, by our tests.", "With spin–orbit coupling a gap in r²SCAN+rVV10 is usually too narrow, so it needn't be nearer the real one than the gap without."], "caution": "Some of these results are doubtful; see the notes after them.", "structure": {"cell": {"a": 14.522, "b": 8.681, "c": 6.84, "beta": 91.89}, "sites": [["Mg", "2a", 0, 0, 0], ["Ga", "4i", 0.1743, 0, 0.6172], ["I", "4i", 0.1755, 0, 0.2423], ["I", "4i", 0.3397, 0, 0.7384], ["I", "8j", 0.0831, 0.2309, 0.7559]], "relaxed_in": "r²SCAN+rVV10", "starting_structure": "a calculated one from the Open Quantum Materials Database"}, "values": {"conductivity_W_per_m_K": null}, "ground_state": {"method": "r²SCAN+rVV10", "program": "dft", "energy_above_hull_meV_per_atom": 6, "magnetic_order": "none"}, "notes_on_the_results": {"notes": ["The conductivity isn't settled, since at 600 K the calculated widths of its phonons are on average 13.2% of their frequencies, and we trust this perturbation theory only up to 8%. Without four-phonon scattering, whose calculated rates are unsure once they are so high, the mean width would be 8.7%. The fitted force constants give no imaginary phonon.", "Much of the heat would pass by tunnelling between modes, which this method overestimates in a crystal of weakly bound layers, chains or molecules. The solution itself came to 0.26 W/(m K), as a mean over directions. That and the figures below may be far off, and count as no values. In our tests, crystals that were too anharmonic mostly came out at 0.4 to 0.9 times their measured conductivities, but CuI at 4 times. The force constants were fitted to the forces in 128 randomly displaced supercells, with Born charges found by perturbation theory with r²SCAN.", "By direction, the solution came to 0.25 W/(m K) along a, 0.14 along b and 0.40 along c, and its principal values are 0.14, 0.24 and 0.41. The lowest lies along b. The lowest isn't settled, since much of it is tunnelling between modes, which this method overestimates across weakly bound layers or chains. The middle principal value, 0.24, may be too high, since 46% of it is tunnelling between modes, which this method overestimates across weakly bound chains or molecules.", "The heat capacity is 1.05 MJ/(m³ K). In displacements as large as classical thermal motion's, the cubic forces are 30% of the harmonic ones. The strongest bonds set that figure, which says little of a loosely held atom. Over all the modes, most of which carry little heat, the phonons' widths are on average 13.2% of their frequencies, and would be 8.7% without four-phonon scattering. Four-phonon collisions make 24% of the scattering of those that carry the heat.", "Half of the heat is carried by phonons below 20 cm⁻¹, and nine tenths below 60, in a spectrum that reaches 256 and whose widest gap runs from 107 to 136. Half is carried by free paths of over 4.1 nm, in modes that hold 1.5% of the heat capacity. Half is carried by phonons that are faster than 1.2 km/s, and half by those that live longer than 3.2 ps. These medians follow whichever modes still carry the heat, so more scattering can raise them.", "By frequency, in steps of 10 cm⁻¹ from zero, the shares of the heat are 16, 33, 25, 8, 4, 4, 3, 2 and 1%, with 4% above 90. By branch, counted from the lowest at each wavevector, the first 6 carry 24, 27, 26, 2, 2 and 1%, and the other 27 together 18%.", "These are the 8 modes with the largest shares of the heat on this mesh of 770 wavevectors, each with its number of equivalent wavevectors, its frequency, speed and lifetime, and their joint share: branch 3 at q = (0, 0, 1/11), ×2, 12 cm⁻¹, 2.8 km/s, 16 ps, 3.1%; branch 3 at q = (0, 1/7, 1/11), ×4, 15 cm⁻¹, 2.4 km/s, 7.8 ps, 2.4%; branch 3 at q = (1/5, 0, 0), ×2, 9 cm⁻¹, 2.0 km/s, 16 ps, 1.7%; branch 2 at q = (0, 0, 1/11), ×2, 6 cm⁻¹, 1.4 km/s, 27 ps, 1.3%; branch 1 at q = (1/5, 0, 0), ×2, 5 cm⁻¹, 1.3 km/s, 27 ps, 1.3%; branch 3 at q = (1/5, 0, −1/11), ×2, 14 cm⁻¹, 2.4 km/s, 9.1 ps, 1.2%; branch 3 at q = (0, 1/7, 0), ×2, 8 cm⁻¹, 1.4 km/s, 16 ps, 1.2%; branch 3 at q = (1/5, 1/7, −1/11), ×4, 17 cm⁻¹, 2.0 km/s, 5.9 ps, 1.1%. The modes nearest Γ also stand for the longer waves that the mesh misses, so their shares, and those of the lowest frequencies, depend on the mesh. The four-phonon rates are sampled at random, so the lifetime and share of a mode that is scattered mostly that way can be far off.", "It would be 24% higher without four-phonon scattering, the same with one isotope of each element, and the same by relaxation times, which treat every collision as resisting the flow. Tunnelling between modes gives 41% of it, or 0.11 W/(m K), which is left out of the shares of the heat above. Our own correction for the longest sound waves, which phono3py's mesh samples poorly, gives 6% of the conductivity. In grains of 100 nm, whose walls scatter every phonon, it is 0.25 W/(m K), or 96% as much. That includes 0.11 W/(m K) of tunnelling, which was calculated again with the walls' scattering added to the modes' widths. Of the heat in those grains, tunnelling aside, half is carried below 21 cm⁻¹ and nine tenths below 63, and the lowest three branches carry 75%. Tunnelling isn't calculated again for the mean values without four-phonon scattering and with one isotope of each element, but is held at 0.11 W/(m K).", "By the fitted force constants, the lowest optical mode at Γ is 30 cm⁻¹, with 92% of its kinetic energy on I (52% on I2 and 40% on I3); and the lowest mode of the waves that double the cell, at q = (1/2, 1/2, 0), is 12 cm⁻¹, with 85% of its kinetic energy on I (48% on I3 and 18% on I2) and 13% on Ga. Under 40 cm⁻¹ the fit can be off by tens of cm⁻¹, and can hide a weak instability. A mode can be low because its atoms are heavy, so these shares needn't show which atom is held most loosely.", "At 600 K its phonons are strongly damped. Heat then also shifts their frequencies, which is left out, and can change the value by a third or more.", "A separate calculation of its harmonic spectrum, by frozen waves, found no imaginary mode at its own wavevectors.", "The remaining notes are on the crystal's structure and ground state.", "The crystal's relaxation moved far from the starting structure."]}, "run_times": {"this_property": ["Drawing of randomly displaced supercells: 2 s on 4 vCPUs (AMD EPYC).", "r²SCAN+rVV10 single point, 36 runs: from 27 s to 40 s (both of those: 33 atoms, 4 k-points) on 4 vCPUs (Intel Xeon), summing to 20 min.", "r²SCAN+rVV10 single point, 96 runs: from 6 s (44 atoms, 4 k-points) to 45 s (55 atoms, 4 k-points) on 16 vCPUs, summing to 25 min.", "r²SCAN DFPT permittivity and Born charges with their ground state (11 atoms, 32 k-points, further k-points of its own for the field's response): 70 s on 16 vCPUs (Intel Xeon).", "phono3py and FourPhonon, phonon Boltzmann transport with three-phonon scattering and randomly sampled four-phonon processes, after a fit of force constants to given forces (11 atoms, 770 three-phonon q-points): 3.9 min on 16 vCPUs (AMD EPYC).", "Together these used 9.3 vCPU-hours."]}}